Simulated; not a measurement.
{"formula": "YAsSe", "space_group": "Pnma", "property": "optical response and colour of a metal", "method": {"name": "r²SCAN", "program": "dft", "known_error": "In our tests on 21 metals, its reflectance near 633 nm missed the measured one by 4 percentage points in the median, but by 19 to 28 in copper, TiN and AuAl₂, and in an earlier test by 38 in VN."}, "notes": ["The spectrum is that of independent particles, without local fields or spin–orbit coupling. The free electrons' damping isn't calculated, but taken as 0.1 eV. The transitions between bands are smeared by 0.1 eV, and their lifetimes, which would smooth peaks and dips, are left out.", "A reflectance is a flat surface's at normal incidence, and the colour is that of its mirror reflection in daylight. They and ε are means over polarisations. The film is free-standing and has that mean ε, and the sunlight is AM1.5G. The sphere is far smaller than the wavelength, and a value for a range is a mean over photon energy. The dip is the lowest clear local minimum from 390 to 750 nm, and its place is only rough."], "caution": "Some of these results are doubtful; see the notes after them.", "values": {"unscreened_plasma_energy_of_free_electrons_eV": null, "polarisation_of_plasmon_and_onset": "none, as they are those of the mean ε", "lowest_plasmon_eV": null, "interband_onset_eV": null, "reflectance_percent": {"450 nm": 34, "550 nm": 43, "633 nm": 47, "650 nm": 47}, "permittivity_at_633_nm": {"ε1": 6.1, "ε2": 17}, "dip_in_reflectance": {"wavelength_nm": 430, "reflectance_percent": 33}, "interband_ε2": {"0.5 eV": 16, "0.75 eV": 20, "1 eV": 14, "1.25 eV": 16, "1.5 eV": 16, "2 eV": 17, "3 eV": 7.5, "5 eV": 10}, "colour_CIELAB": {"L*": 72, "a*": -1, "b*": 10, "C*": 10}, "sunlight_absorbed_by_an_opaque_piece_percent": 56, "daylight_through_a_10_nm_film_percent": 34, "width_of_hyperbolic_range_eV": 0.0, "absorption_of_a_small_sphere_in_water_um2_per_um3": {"400 to 700 nm": 13, "700 to 1350 nm": 3.3}, "mean_interband_ε2_from_800_to_2500_nm": 16}, "structure": {"cell": {"a": 17.545, "b": 3.896, "c": 3.943}, "sites": [["Y", "4c", 0.1398, 0.25, 0.2339], ["As", "4c", 0.0019, 0.25, 0.711], ["Se", "4c", 0.3126, 0.25, 0.2363]], "relaxed_in": "r²SCAN", "starting_structure": "a calculated one from the Materials Project"}, "ground_state": {"method": "r²SCAN", "program": "dft", "energy_above_hull_meV_per_atom": 0, "magnetic_order": "none"}, "notes_on_the_results": {"notes": ["In this method it is a semimetal, whose few free carriers depend on how the Fermi level is smeared. Their plasma energy comes out about 0.5 eV (0.1 along a, 0.7 along b and 0.4 along c), which is too rough to count as a value, and the plasmon gets none either.", "Up to 8 eV, the mean ε₂ of the transitions between bands has local peaks of 18 at 1.9 eV and 12 at 5.6 eV. It is already over 1 at 0.3 eV, the lowest energy that is looked at, so no onset is given.", "At 633 nm, by axis, ε is 10 + 4.9i along a, −1.7 + 21i along b and 9.7 + 26i along c. Depending on the polarisation, it reflects 31% along a, 56% along b and 54% along c, a contrast of 25 points.", "Between 0.5 and 5 eV, a small sphere of it in water absorbs with its most prominent peak at 2.66 eV, where its cross-section for each volume is 18 μm² per μm³ and ε is 1.5 + 7.6i for the polarisation that absorbs most. By 5 eV that cross-section has risen further, to 36. The sphere's plasmon needs ε₁ near −3.5 and a small ε₂.", "From 1.91 eV to 2.69 eV, ε₁ is negative for one polarisation and positive for another, and that is the widest of several such stretches. But to count as hyperbolic it has to be larger in size than ε₂ in both, and no such range is 0.05 eV wide. Within that stretch it comes nearest at 2.12 eV, where ε is 9.9 + 4.5i along a, −3.2 + 15i along b and 4.8 + 21i along c.", "The remaining notes are on the crystal's structure and ground state.", "The ground state's bands, in r²SCAN, touch or overlap only slightly, and that functional can close a real gap."]}, "run_times": {"this_property": ["r²SCAN single point with independent-particle optics (12 atoms, 128 k-points, 96 empty bands): 45 min on 4 vCPUs (AMD EPYC)."]}}